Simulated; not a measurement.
{"formula": "Ru4Al3Ge", "space_group": "Pmmm", "property": "orbital make-up of the electronic states", "method": {"name": "r²SCAN, with Löwdin's projections of the states", "program": "our DFT code", "known_error": "In our tests on 61 crystals, our DFT code and VASP agreed within 0.05 eV on a centre and 1 point on a share nine times in ten, but another choice of orbitals often changes a share by 10 to 60% of itself, and typically moves a centre by 0.1 eV, or by 0.3 for an early metal's d and 0.7 for a metal's p."}, "notes": ["Our DFT code projects the states on free atoms' orbitals, made orthogonal by Löwdin's method, and our own script averages over energy, so counts and shares are approximate.", "A shell's centre is the mean energy of the middle 80% of its filled states, over all its element's atoms, and its marks are the means around their 10% and 90% points. Its count includes its share of the bonds, so a formally empty shell has one too.", "Energies are from the Fermi level, and states are counted down to −12 eV, or −17 for Al 3p, Ge 4s and Ge 4p. A shell may have gaps between its marks, so its centre is a mean and needn't be a level. Weight in a distant band can pull a mark far out, and the centre too.", "Densities of states are of both spins, and are converged to about 5%, except beside narrow peaks and in dips. Those at the Fermi level are averaged over about 0.1 eV, so beside a steep edge they take in its tail.", "The rest of the states lies in shells that aren't named, such as most elements' outer s, or in no orbital, as between the atoms. Most metals' empty p shells aren't projected on, so their neighbours' counts and shares take in part of that weight."], "structure": {"cell": {"a": 2.987, "b": 4.218, "c": 8.432}, "sites": [["Ru", "1a", 0, 0, 0], ["Ru", "1c", 0, 0, 0.5], ["Ru", "2r", 0, 0.5, 0.2563], ["Al", "1f", 0.5, 0.5, 0], ["Al", "2s", 0.5, 0, 0.2441], ["Ge", "1h", 0.5, 0.5, 0.5]], "relaxed_in": "r²SCAN", "starting_structure": "a calculated one from the Alexandria database"}, "values": {"filled_shells": {"Ru 4d": {"electrons_per_atom": 7.6, "centre_eV": -2.23, "lower_mark_eV": -5.1, "upper_mark_eV": -0.5}, "Al 3p": {"electrons_per_atom": 2.0, "centre_eV": -3.84, "lower_mark_eV": -7.5, "upper_mark_eV": -1.0}, "Ge 4s": {"electrons_per_atom": 1.2, "centre_eV": -9.93, "lower_mark_eV": -11.5, "upper_mark_eV": -6.5}, "Ge 4p": {"electrons_per_atom": 2.6, "centre_eV": -4.51, "lower_mark_eV": -7.4, "upper_mark_eV": -1.5}}, "states_at_the_fermi_level_per_eV_per_atom": 0.67, "mean_states_per_eV_per_atom_in_ranges_from_the_fermi_level": {"−1.5 to 0 eV": 1.14, "−0.3 to 0 eV": 0.8, "0 to 0.3 eV": 0.47, "0 to 1.5 eV": 0.22}, "shares_at_the_fermi_level_percent": {"Ru 4d": 86, "Al 3p": 7, "Ge 4p": 2, "the rest": 4}, "states_at_the_fermi_level_per_eV_per_atom_of_its_element": {"Ru 4d": 1.16, "Al 3p": 0.13, "Ge 4s": 0.008, "Ge 4p": 0.12}}, "ground_state": {"method": "r²SCAN", "program": "our DFT code", "energy_above_hull_meV_per_atom": 1, "magnetic_order": "none"}, "notes_on_the_results": {"notes": ["Within 1.5 eV of the Fermi level the density of states, per eV and atom and averaged over about 0.1 eV, is highest (1.46) at −1.00 eV. It stays above half of that from −2.33 to −0.03 eV, which reaches beyond those 1.5 eV. Within 1.5 eV of the Fermi level it is lowest (0.13) at +1.25 eV."]}, "run_times": {"this_property": ["Our DFT code, r²SCAN single point with density of states (8 atoms, 540 k-points, 2,816-point k-mesh for the density of states): 19 s on 16 vCPUs (AMD EPYC)."]}}